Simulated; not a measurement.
{"formula": "MnSn2F6", "space_group": "C2/c", "property": "band gap", "method": {"name": "HSE06, without phonons or spin–orbit coupling, but for the values that name the coupling", "program": "dft", "known_error": "We have no test on such salts of divalent manganese, and in our tests on ten ionic halides without moments, to which it gave 4 to 6 eV, HSE06 was 1.1 to 2.6 eV narrower than the measured band gap."}, "notes": ["The least direct gap is taken within one spin.", "Excitations within a partly filled d shell can absorb light far below this gap.", "That is with the moments along c, and is only an estimate, since a magnet's band edges may be other states in the two methods.", "Coordinates of k are in the reciprocal axes of the conventional cell.", "The remaining notes are on the crystal's structure and ground state.", "r²SCAN+U can choose the wrong magnetic order, or give one to a crystal that really has none."], "caution": "The crystal's structure or ground state is in some doubt; see the notes after the results.", "values": {"band_gap_eV": 4.11, "gap_type": "indirect", "valence_top_at": "Γ", "conduction_bottom_at": "zone-boundary point k = (0, 1, 0)", "least_direct_gap_eV": 4.21, "least_direct_gap_at": "zone-boundary point k = (0, 1, 0)", "band_gap_with_spin_orbit_eV": 4.1, "sizes_of_the_largest_moments_within_atomic_spheres_μB": {"Mn": 4.2}}, "structure": {"cell": {"a": 10.509, "b": 11.759, "c": 5.676, "beta": 112.1}, "sites": [["Mn", "4e", 0, 0.0775, 0.25], ["Sn", "8f", 0.1916, 0.3747, 0.2275], ["F", "8f", 0.1363, 0.0017, 0.1015], ["F", "8f", 0.1315, 0.2038, 0.4492], ["F", "8f", 0.1266, 0.4468, 0.488]], "relaxed_in": "r²SCAN+U (U = 1.7 eV on Mn)", "starting_structure": "a calculated one from the Alexandria database"}, "ground_state": {"method": "r²SCAN+U", "program": "dft", "energy_above_hull_meV_per_atom": 44, "band_gap_eV": 3.36, "band_gap_with_spin_orbit_eV": 3.35, "magnetic_order": "ferromagnetic", "kind_of_order_is_decided_in_this_method": false}, "notes_on_the_results": {"notes": ["Both edges belong to the majority spin.", "The gap with spin–orbit coupling is HSE06's, less the 0.01 eV that the coupling takes from the gap in r²SCAN+U on this structure.", "The remaining notes are on the crystal's structure and ground state.", "The magnetic order is undecided, since the lowest states are too close to rank with confidence.", "The gap depends on the order: in r²SCAN+U and on the same k-points, another state, with opposed spins and no net moment, has a gap that is 0.13 eV wider."]}, "run_times": {"this_property": ["HSE06 single point with band energies (18 atoms, 18 k-points, bands at 4 k-points, spin-polarised): 47 s on 16 vCPUs (AMD EPYC)."]}}